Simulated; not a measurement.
{"formula": "CaIrGe", "space_group": "P2_1/c", "property": "Mössbauer parameters", "of": {"nucleus": "193Ir"}, "method": {"name": "r²SCAN", "program": "dft", "known_error": "These runs use's own PAW data, which differ from the ground state's."}, "notes": ["Spin–orbit coupling is left out, which can move the gradients at and beside Ir. In our tests it moved some heavy elements' by next to nothing, and Bi's in Bi₂Se₃ by over half.", "Where the asymmetry is near 1, the signs and Vzz's axis say little."], "caution": "The crystal's structure or ground state is in some doubt; see the notes after the results.", "structure": {"cell": {"a": 5.932, "b": 5.705, "c": 7.776, "beta": 114.71}, "sites": [["Ca", "4e", 0.2066, 0.1291, 0.3868], ["Ir", "4e", 0.3919, 0.6071, 0.3061], ["Ge", "4e", 0.2263, 0.6305, 0.5397]], "relaxed_in": "r²SCAN", "starting_structure": "a calculated one from the Alexandria database"}, "values": {"sites": {"Ir": {"isomer_shift_mm_per_s": 0.05, "quadrupole_splitting_mm_per_s": 3.1, "Vzz_1e21_V_per_m2": 18.0, "asymmetry": 0.87, "Vzz_axis": "at 83° to its shortest bond (to Ge)"}}}, "ground_state": {"method": "r²SCAN", "program": "dft", "energy_above_hull_meV_per_atom": 52, "magnetic_order": "none"}, "notes_on_the_results": {"notes": ["The parameters are for atoms at rest. Velocities are for the γ ray of 73 keV. The splitting has the sign of eQVzz, for the ground level's tabulated quadrupole moment Q of +751 mb (Stone, IAEA, INDC(NDS)-0833, 2021).", "By Löwdin's projections in the DFT code, Ir's d orbitals hold 8.21 electrons, and dxy + dx²−y² − (dxz + dyz)/2 − dz² is −0.28, with z along the axis of Vzz. These counts move charge from anions to cations, so they compare only between sites with like neighbours, and to about 0.03 electron. A positive imbalance makes Vzz more positive, but uneven p orbitals, which aren't counted, often outweigh it.", "The isomer shift is against Ir metal, from the density at the nucleus by a straight line that is fitted to the measured shifts of 7 sites. So few sites make the known error itself unsure, and five of them are complex ions, which we calculated in salts of our own choice.", "The remaining notes are on the crystal's structure and ground state.", "Another structure of this formula, one from Alexandria in space group P4/nmm, lies 28 meV per atom below the crystal."]}, "run_times": {"this_property": ["r²SCAN single point with electric field gradients (12 atoms, 768 k-points): 88 s on 4 vCPUs (Intel Xeon).", "r²SCAN single point with electric field gradients on a coarser k-mesh as a check (12 atoms, 420 k-points): 65 s on 4 vCPUs (Intel Xeon).", "r²SCAN single point (12 atoms, 420 k-points): 14 s on 16 vCPUs (AMD EPYC).", "Together these used 14 vCPU-minutes."]}}